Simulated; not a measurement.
{"formula": "Hf3C2N", "space_group": "Immm", "property": "electric field gradients and quadrupole couplings", "method": {"name": "r²SCAN", "program": "dft", "known_error": "In our tests on 74 crystals, 83 quadrupole couplings of various elements lay typically 10% from the measured ones, and within 25% four times in five, though small ones can be far off."}, "notes": ["The gradients are for atoms at rest. Vzz is the tensor's principal value of largest size. A coupling is the size of eQVzz/h, for the isotope's tabulated quadrupole moment Q (Stone, IAEA, INDC(NDS)-0833, 2021). A site's number counts its element's sites in the structure's order.", "Spin–orbit coupling is left out, which can move the gradients at and beside Hf. In our tests it moved some heavy elements' by next to nothing, and Bi's in Bi₂Se₃ by over half."], "caution": "Some of these results are doubtful; see the notes after them.", "values": {"sites": {"Hf1": {"Vzz_1e21_V_per_m2": 20.2, "asymmetry": 0.03, "isotope": "177Hf", "quadrupole_coupling_size_MHz": 1644, "highest_NQR_line_MHz": 352}, "Hf2": {"Vzz_1e21_V_per_m2": -10.3, "asymmetry": 0.18, "isotope": "177Hf", "quadrupole_coupling_size_MHz": 841, "highest_NQR_line_MHz": 180}, "C": {"Vzz_1e21_V_per_m2": 0.19, "asymmetry": 0.66}, "N": {"Vzz_1e21_V_per_m2": 0.48, "asymmetry": 0.75, "Vzz_axis": "along a", "isotope": "14N", "quadrupole_coupling_size_MHz": 0.238, "highest_NQR_line_MHz": 0.223}}}, "structure": {"cell": {"a": 3.257, "b": 4.599, "c": 9.773}, "sites": [["Hf", "2a", 0, 0, 0], ["Hf", "4i", 0, 0, 0.3316], ["C", "4j", 0.5, 0, 0.167], ["N", "2d", 0.5, 0, 0.5]], "relaxed_in": "r²SCAN", "starting_structure": "a calculated one from the Alexandria database"}, "ground_state": {"method": "r²SCAN", "program": "dft", "energy_above_hull_meV_per_atom": 0, "magnetic_order": "none"}, "notes_on_the_results": {"notes": ["At N, a coarser mesh of k-points changes the gradient by 5%.", "By Löwdin's projections, N's p orbital along the axis of Vzz holds 1.41 electrons, and the two across it 1.42 each on average. These counts move charge from anions to cations, so they compare only between sites with like neighbours, and to about 0.03 electron. In our tests an imbalance of under 0.2 electron followed the gradient poorly.", "At Hf1, Hf2 and C, a coarser mesh of k-points may change the gradient by up to a quarter, or by 0.04 × 10²¹ V/m² where it is small."]}, "run_times": {"this_property": ["r²SCAN single point with electric field gradients (6 atoms, 5,184 k-points): 14 s on 16 vCPUs (AMD EPYC).", "r²SCAN single point with electric field gradients (6 atoms, 2,560 k-points): 32 s on 4 vCPUs (AMD EPYC).", "r²SCAN single point (6 atoms, 1,125 k-points): 22 s on 4 vCPUs (AMD EPYC).", "Together these used 7.3 vCPU-minutes."]}}